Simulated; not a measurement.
{"formula": "C26H22Bi2Br6S4", "space_group": "P-1", "property": "spin–orbit splittings at the band edges", "method": {"name": "r²SCAN with spin–orbit coupling", "program": "dft", "known_error": "In our tests on 11 semiconductors with no atom heavier than tellurium, r²SCAN's split-off energies were typically 5% under the measured ones (in Carrier and Wei, arXiv:cond-mat/0403409), while its gaps are usually too narrow, and its spin splittings have had only one test against measurement (Sakano et al., arXiv:1205.3005)."}, "notes": ["The bands, and so the gap, were made self-consistent with spin–orbit coupling, with no atom moved.", "The crystal has an inversion, which with time reversal keeps every level twofold, so no band's spins are split.", "Coordinates of k are in the reciprocal axes of the conventional cell.", "The remaining notes are on the crystal's structure and ground state.", "Without spin–orbit coupling, the gap in r²SCAN+rVV10 of a compound of Pb, Bi or Po can be far wider than the real one, as it is in PbTe and Bi₂Te₃.", "With spin–orbit coupling a gap in r²SCAN+rVV10 is usually too narrow, so it needn't be nearer the real one than the gap without."], "values": {"r²SCAN_gap_without_the_coupling_eV": 2.19, "r²SCAN_gap_with_the_coupling_eV": 1.63, "valence_top_at": "near k = (0.17, −0.25, 0.13)", "conduction_bottom_at": "zone-boundary point k = (0, 0.5, 0.5)", "valence_spin_splitting_meV": 0, "valence_spin_splitting_coefficient_α_eV_Å": 0, "conduction_spin_splitting_meV": 0, "conduction_spin_splitting_coefficient_α_eV_Å": 0}, "structure": {"cell": {"a": 6.835, "b": 9.502, "c": 13.503, "alpha": 78.51, "beta": 89.01, "gamma": 71.33}, "sites": [["C", "2i", 0.0641, 0.4582, 0.1022], ["C", "2i", 0.1005, 0.0164, 0.1581], ["C", "2i", 0.0886, 0.5894, 0.9316], ["C", "2i", 0.1082, 0.1956, 0.7976], ["C", "2i", 0.1545, 0.5495, 0.0344], ["C", "2i", 0.1714, 0.308, 0.7339], ["C", "2i", 0.2054, 0.5241, 0.3726], ["C", "2i", 0.1936, 0.1393, 0.896], ["C", "2i", 0.3051, 0.6032, 0.0692], ["C", "2i", 0.3255, 0.3556, 0.7672], ["C", "2i", 0.3441, 0.1895, 0.9302], ["C", "2i", 0.4151, 0.2965, 0.8659], ["C", "2i", 0.4324, 0.6514, 0.0994], ["Bi", "2i", 0.2332, 1.0066, 0.5958], ["H", "2i", 0.0489, 0.902, 0.8715], ["H", "2i", 0.1137, 0.4266, 0.1816], ["H", "2i", 0.1626, 0.6553, 0.8783], ["H", "2i", 0.1883, 0.9641, 0.0993], ["H", "2i", 0.144, 0.0547, 0.946], ["H", "2i", 0.1904, 0.0718, 0.1929], ["H", "2i", 0.23, 0.4028, 0.3857], ["H", "2i", 0.2449, 0.5648, 0.2963], ["H", "2i", 0.2991, 0.548, 0.4274], ["H", "2i", 0.3727, 0.4422, 0.7175], ["H", "2i", 0.4078, 0.1469, 1.0075], ["S", "2i", 0.0709, 0.8691, 0.2566], ["S", "2i", 0.0653, 0.3785, 0.6083], ["Br", "2i", 0.0054, 0.8073, 0.6082], ["Br", "2i", 0.4569, 0.8295, 0.4587], ["Br", "2i", 0.4633, 0.8251, 0.7614]], "relaxed_in": "r²SCAN+rVV10", "starting_structure": "a measured one from the Crystallography Open Database"}, "ground_state": {"method": "r²SCAN+rVV10", "program": "dft", "energy_above_hull_meV_per_atom": 176, "magnetic_order": "none"}, "notes_on_the_results": {"notes": ["Without the coupling, neither edge is a threefold level that lies clear of the other bands, so no split-off energy is given."]}, "run_times": {"this_property": ["r²SCAN single point, 2 runs (60 atoms): 16 s (18 k-points) and 40 s (64 k-points) on 16 vCPUs (AMD EPYC).", "r²SCAN single point with band energies, 5 runs (60 atoms, 18 k-points): from 17 s (bands at 15 k-points) to 47 s (bands at 46 k-points) on 16 vCPUs (AMD EPYC), summing to 2.2 min.", "r²SCAN+SOC single point with band energies (60 atoms, 18 k-points, with a search for the band edges over many further k-points): 54 s on 16 vCPUs (AMD EPYC).", "Together these used 65 vCPU-minutes."]}}